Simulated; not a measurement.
{"formula": "Ca2AlTaO6", "space_group": "C2/m", "property": "effective masses", "method": {"name": "r²SCAN without spin–orbit coupling or phonons, as the bare bands' conductivity masses, averaged over each edge's carriers at 300 K", "program": "The DFT code and BoltzTraP2 26.3.1", "known_error": "In our tests against HSE06 with spin–orbit coupling, r²SCAN's mean masses were 8% off for the electrons of 12 semiconductors and 13% off for the holes of nine, which were mostly too light."}, "notes": ["A carrier's mass is the harmonic mean over directions.", "The distance to the next band is the least at one k-point, among the states within 0.1 eV of the edge.", "Spin–orbit coupling on its heavy atoms can change the masses markedly.", "Coordinates of k are in the reciprocal axes of the conventional cell.", "The remaining notes are on the crystal's structure and ground state.", "In a wide-gap oxide of Ti, V, Nb, Ta, Mo or W, the gap in r²SCAN is typically 0 to 15% below the measured edge of absorption, by our tests."], "values": {"electron_mass_mₑ": 1.2, "electron_masses_by_direction_mₑ": {"along b": 0.71, "at 4° from c": 1.1, "at 4° from the normal to the bc plane": 3.9}, "electron_density_of_states_mass_mₑ": 1.4, "effective_density_of_conduction_states_at_300_K_per_cm3": 4.1e+19, "conduction_bottom_at": "Γ", "distance_to_the_next_conduction_band_eV": 0.14, "hole_mass_mₑ": 1.8, "hole_masses_by_direction_mₑ": {"along b": 1.2, "along c": 1.3, "normal to the bc plane": 20}, "hole_density_of_states_mass_mₑ": 3.6, "effective_density_of_valence_states_at_300_K_per_cm3": 1.7e+20, "valence_top_at": "zone-boundary point k = (1, 0, 0)", "distance_to_the_next_valence_band_eV": 0.21}, "structure": {"cell": {"a": 9.302, "b": 5.403, "c": 5.409, "beta": 125.27}, "sites": [["Ca", "4i", 0.2512, 0, 0.7617], ["Al", "2a", 0, 0, 0], ["Ta", "2d", 0, 0.5, 0.5], ["O", "4i", 0.2455, 0, 0.3241], ["O", "8j", 0.042, 0.2453, 0.7973]], "relaxed_in": "r²SCAN", "starting_structure": "a calculated one from the Open Quantum Materials Database"}, "ground_state": {"method": "r²SCAN", "program": "dft", "energy_above_hull_meV_per_atom": 9, "magnetic_order": "none"}, "notes_on_the_results": {"notes": ["The remaining notes are on the crystal's structure and ground state.", "The crystal lies 9 meV per atom above another structure of this formula, one from OQMD in space group P2_1/c."]}, "run_times": {"this_property": ["r²SCAN single point with band energies (10 atoms, 72 k-points, bands at 150 k-points): 17 s on 4 vCPUs (AMD EPYC).", "r²SCAN single point with band energies, 4 runs (10 atoms, 72 k-points): from 6 s (bands at 320 k-points) to 8 s (bands at 259 k-points) on 16 vCPUs (AMD EPYC), summing to 28 s.", "BoltzTraP2, band interpolation and Boltzmann transport (10 atoms, 8 bands, 666 irreducible k-points): 13 s on 4 vCPUs (AMD EPYC).", "Together these used 9.5 vCPU-minutes."]}}